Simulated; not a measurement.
{"formula": "Sc3InC2", "space_group": "P6_3/mmc", "property": "magnetic ground state among collinear orders", "method": {"name": "r²SCAN", "program": "dft", "known_error": "On metals with no moment on V to Ni or in an f shell in our tests, it told rightly whether a magnet has a net moment or is an antiferromagnet in 4 of 7, gave moments to 7 of 18 that have no magnetic order, and made weak magnets' moments several times too large. Its competing phases and elements may have used any of our builds. Put on one zero, their energies agreed within 0.13 meV per atom in nine of ten, but about one magnetic run in fifty ended in another state."}, "notes": ["The moments are spins alone, and a site's is that within a sphere whose radius is about 0.4 of its atom's shortest bond.", "r²SCAN can give a metal moments that are too large, or that the real one lacks, and can choose the wrong order."], "caution": "Some of these results are doubtful; see the notes after them.", "structure": {"cell": {"a": 3.358, "c": 21.155}, "sites": [["Sc", "2a", 0, 0, 0], ["Sc", "4f", "1/3", "2/3", 0.1174], ["In", "2b", 0, 0, 0.25], ["C", "4f", "1/3", "2/3", 0.5685]], "relaxed_in": "r²SCAN", "starting_structure": "a calculated one from the Open Quantum Materials Database"}, "values": {"magnetic_order": "antiferromagnetic", "kind_of_order_is_decided_in_this_method": true, "net_moment_μB_per_formula_unit": 0.0, "site_moments_μB": {"In": [0.15, -0.15]}, "list_of_orders": [{"order": "weak moments", "energy_meV_per_magnetic_atom": -13.0}, {"order": "parallel spins", "energy_meV_per_magnetic_atom": 0}, {"order": "no moments", "energy_meV_per_magnetic_atom": 16.0}]}, "ground_state": {"method": "r²SCAN", "program": "dft", "energy_above_hull_meV_per_atom": 80}, "notes_on_the_results": {"notes": ["By their coarse meshes of k-points, the list's energies can be several meV off.", "Spins are opposed in 2/3 of the In–In pairs at 3.36 Å. The spins form alternating (100) layers, 2.9 Å apart.", "This is the lowest state found from seven collinear starts. The list's distances and energies, per In, are from rougher runs with fewer k-points, on the structure relaxed from parallel spins. With the two compared states relaxed and with the full k-points, this state lies 12.6 meV per In below parallel spins.", "In its magnetic order, a distortion shifts atoms by up to 0.06 Å, which is averaged out in the structure that is given."]}}